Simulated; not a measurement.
{"capacitor": "A film of polar (Pca2₁) Hf₀.₅Zr₀.₅O₂ (001), 8 cation planes thick, at the polar bulk's lattice, between Rh(111) electrodes", "model": "It's a periodic stack at 0 K, which starts as one domain with abrupt, coherent interfaces, though the search may move their outermost anions. One slab of the electrode joins the film's top to the next image's bottom, which shorts the capacitor. The cell's area is 79.2 Å², each plane has 6 of the film's cations, and the electrodes are strained onto it. The alloy is one ordered arrangement, with the same composition in every layer, so its gap can differ from a random alloy's. Unless a change is named, the film starts stoichiometric, with each face ending in half of a plane of O, one for each outermost cation. Polarisation is counted from the cubic fluorite's, with every O kept between its two planes of cations.", "method": "Plane-wave PAW DFT in VASP 6.6.1 at 520 eV, with 3 irreducible k-points, Gaussian smearing of 0.15 eV and no spin. For each face the learned potential PET-MAD proposed structures, from a basin-hopping search of the registry and the outermost atoms' places, at one orientation of the electrode. Where it found several low ones, they were ranked by three DFT steps each, in a film of 6 cation planes whose middle was held as in the bulk. The whole stack's atoms and its third cell vector were then relaxed in r²SCAN+rVV10, with PET-MAD proposing the steps. Every other method is a single point on that structure. A barrier is the distance from the Fermi level to the film's band edge, extrapolated to its outermost cations along the straight line of the electrostatic potential at its middle's atoms, whose slope is the field. In a polar (001) fluorite that line is fitted with a tail from each face, which falls to 31% a plane, so its field is the one that the middle would have without the faces' distortions. r²SCAN+rVV10's edges are those of a crystal that repeats the film's middle, on a Γ-centred mesh and without spin–orbit coupling. Each other method's edges are those, moved by its difference from r²SCAN+rVV10 in the bulk. r²SCAN+rVV10, PBEsol, LDA and RPBE, whose gaps are too small, are each self-consistent in the whole stack, as is TASK, whose gap is wider. The values with HSE06's edges keep r²SCAN+rVV10's potential and Fermi level in the stack. The polarisation is the Berry phase of the crystal that repeats the middle, and the displacement field adds the electrons' response to the film's field, by PBEsol's optical permittivity. A layer's offset is null where it lacks a fifth or more of the bulk's anions. A contact is a pair within 1.2 times the sum of its covalent radii, and isn't a bond where anions lie between two metals.", "known_errors": "These ideal interfaces miss our marks against measured ones, which are rough, oxidised and full of defects. Our 52 barriers with HSE06's edges are a mean of 0.6 eV (28%) off, counting three that we couldn't calculate as wholly wrong, and their changes between electrodes 0.47 eV (94%), with 71% of signs right. In GaN the Fermi level always came out too near the valence band, by up to 1.2 eV. In our own tests, HSE06 in the whole stack differed from its edges alone by a mean of 0.15 eV, and by up to 0.7 (25%). An electrode twice as thick moved two stacks' barriers by up to 0.07 eV (3%), and Quantum ESPRESSO matched VASP's PBEsol barriers to a mean of 0.01 eV (under 1%). The barriers' changes on switching also miss our mark. Eight are a mean of 0.7 eV (130%) from measured ones, which is worse than guessing no change. SrRuO₃'s screening length on BaTiO₃ is 2.1 and 3.4 times two measured ones. An electrode twice as thick moved two stacks' changes by 0.05 eV (14 and 10%). Faces of nearly the same energy can have very different barriers, and the search can miss a lower one. Between HfO₂, Hf₀.₅Zr₀.₅O₂ and ZrO₂ on one electrode, beyond the usual shift between those films, 30% of the barriers differed by over 0.25 eV (14% of their mean), and the worst by 2.5 eV, which can reverse the change on switching. So such a difference may come from the face that was found, and not from the film or electrode.", "numerical_checks": "The relaxation took 5 DFT points, and left a largest force of 0.021 eV/Å. With the faces' tails fitted, r²SCAN+rVV10's voltage across the film, as the top's barrier less the bottom's, is 0.56 V, where a plain line gives 0.25. A single point with spin ended with no moment over 0.05 µB. A finer k-mesh moves PBEsol's barriers by up to 0.004 eV (0.1% of its gap), and the voltage across the film from 0.538 to 0.537 V (by 0%).", "doubts": ["The electrode is strained by up to 5.4%."], "the_film's_bulk": {"lattice": "stress-free", "atoms_in_its_cell": 12, "that_cell's_r²SCAN+rVV10_edges_A": [5.245, 5.035, 5.057], "angles_deg": [90.0, 90.0, 90.0], "gaps_eV": {"r²SCAN+rVV10": 4.59, "PBEsol": 4.03, "LDA": 3.97, "RPBE": 4.14, "TASK": 5.33, "HSE06": 5.75}, "the_polar_phase's_r²SCAN+rVV10_polarisation_across_the_film_uC_per_cm2": 54.7, "its_PBEsol_optical_permittivity": 5.22}, "the_electrodes": {"crystal": "fcc Rh", "face": "Rh(111)", "r²SCAN+rVV10_bulk_a_b_c_A": [3.795, 3.795, 3.795], "principal_strains_to_fit_the_film_percent": [3.3, -5.4], "atomic_planes": 5, "atoms_in_its_first_plane": {"Rh": 13}}, "on_switching": {"about": "The downward state is the upward one inverted. Each polarity has its own lowest interfaces, so these include any change in their bonding or registry, which a real electrode may not follow. The effective screening length is ε₀ times the barrier's change over the displacement field's, and is negative where that bonding outweighs the imperfect screening.", "either_electrode": {"electron_barrier_with_the_polarisation_pointing_away_less_towards_it_eV": {"r²SCAN+rVV10": -0.56, "PBEsol": -0.54, "LDA": -0.53, "RPBE": -0.54, "TASK": -0.62, "the_methods_agree_in_sign": "yes", "PBEsol_on_a_finer_k-mesh": -0.54}, "r²SCAN+rVV10_effective_screening_length_A": -0.041}}, "polarised_upwards": {"outcome": "It stays polar, with 108% of the bulk's polarisation across its middle.", "between_the_outermost_cation_planes_A": 17.52, "barriers_at_the_bottom_and_top_eV": {"HSE06's edges on r²SCAN+rVV10's line-up": {"for_electrons": [2.65, 3.21], "for_holes": [3.12, 2.57]}, "r²SCAN+rVV10": {"for_electrons": [2.23, 2.79], "for_holes": [2.39, 1.83]}, "PBEsol": {"for_electrons": [1.94, 2.48], "for_holes": [2.11, 1.57]}, "LDA": {"for_electrons": [1.9, 2.43], "for_holes": [2.1, 1.57]}, "RPBE": {"for_electrons": [2.0, 2.55], "for_holes": [2.16, 1.62]}, "TASK": {"for_electrons": [2.61, 3.23], "for_holes": [2.74, 2.12]}, "PBEsol_on_a_finer_k-mesh": {"for_electrons": [1.94, 2.48], "for_holes": [2.11, 1.57]}}, "upward_field_in_the_film_MV_per_cm": {"r²SCAN+rVV10": 3.2, "PBEsol": 3.1, "LDA": 3.0, "RPBE": 3.1, "TASK": 3.5}, "r²SCAN+rVV10_in_the_middle": {"upward_polarisation_of_its_structure_at_no_field_uC_per_cm2": 59.3, "upward_displacement_field_uC_per_cm2": 60.8, "strain_across_the_film_percent": -0.3}, "r²SCAN+rVV10_cation_planes_from_the_bottom": {"height_A": [0.0, 2.51, 5.05, 7.57, 10.1, 12.61, 15.12, 17.52], "cations'_offset_above_their_layer's_anions_A": [null, 0.3, 0.31, 0.31, 0.32, 0.32, 0.34, null], "that_offset_in_the_bulk_A": [0.29, 0.29, 0.29, 0.29, 0.29, 0.29, 0.29, 0.29], "states_at_the_Fermi_level_per_eV_and_cation": [0.044, 0.0027, 0.0002, 1.4e-05, 3.4e-05, 0.00045, 0.0058, 0.081], "cations'_mean_Bader_charge_e": [2.59, 2.67, 2.67, 2.67, 2.67, 2.67, 2.67, 2.45]}, "r²SCAN+rVV10_interfaces": {"bottom": {"outermost_cations_to_the_electrode's_first_plane_A": 3.0, "that_plane's_buckling_A": 0.21, "outermost_non-metals'_heights_beyond_those_cations_A": {"O": [1.11, 1.13, 1.22, 1.25, 1.27, 1.34]}, "contacts_from_the_film_to_the_electrode": [{"pair": "O–Rh", "per_nm2": 12.6, "shortest_and_mean_A": [2.0, 2.1]}, {"pair": "Zr–Rh", "per_nm2": 11.4, "shortest_and_mean_A": [3.01, 3.45]}, {"pair": "Hf–Rh", "per_nm2": 11.4, "shortest_and_mean_A": [3.03, 3.45]}], "Bader_charge_of_the_electrode's_nearer_half_e_per_nm2": 1.6, "outermost_non-metals'_mean_Bader_charges_e": {"O": -1.16}, "search": "PET-MAD relaxed 192 structures, and DFT tried 4. In J/m² over the chosen one they had 0.00, 0.07, 0.00, 0.06 in r²SCAN+rVV10, roughly, and 0.00, 0.00, 0.00, 0.01 on PET-MAD."}, "top": {"outermost_cations_to_the_electrode's_first_plane_A": 2.46, "that_plane's_buckling_A": 0.42, "outermost_non-metals'_heights_beyond_those_cations_A": {"O": [0.16, 0.24, 0.25, 0.29, 0.35, 0.36]}, "contacts_from_the_film_to_the_electrode": [{"pair": "O–Rh", "per_nm2": 7.6, "shortest_and_mean_A": [2.14, 2.17]}, {"pair": "Zr–Rh", "per_nm2": 18.9, "shortest_and_mean_A": [2.62, 3.26]}, {"pair": "Hf–Rh", "per_nm2": 15.1, "shortest_and_mean_A": [2.71, 3.09]}], "Bader_charge_of_the_electrode's_nearer_half_e_per_nm2": -1.93, "outermost_non-metals'_mean_Bader_charges_e": {"O": -1.22}, "search": "PET-MAD relaxed 192 structures, and DFT tried 4. In J/m² over the chosen one they had 0.00, 0.20, 0.29, 0.31 in r²SCAN+rVV10, roughly, and 0.00, 0.17, 0.26, 0.30 on PET-MAD."}}, "r²SCAN+rVV10_structure": {"formula": "O96Zr24Hf24Rh65", "cell_A": [[5.247, 5.035, 0.0], [-5.242, 10.07, 0.0], [-3.689, 1.492, 31.785]], "only_these_atoms_are_printed": "those from 0.7 Å inside the outermost cations' planes to 3.7 Å outside", "atoms_x_y_z_A": "Rh -1.08 13.72 -3.08; Rh 2.21 5.26 -3.07; Rh -1.75 8.35 -3.06; Rh -2.21 5.64 -3.04; Rh -0.64 1.33 -3.03; Rh -1.41 11.05 -3.01; Rh 0.16 6.70 -3.00; Rh 0.62 9.53 -2.99; Rh 2.61 7.95 -2.98; Rh 1.75 2.44 -2.97; Rh -0.27 4.00 -2.95; Rh -3.83 9.86 -2.90; Rh 1.02 12.23 -2.87; O 1.32 6.00 -1.34; O 0.85 3.32 -1.27; O -4.08 8.55 -1.25; O 1.48 8.86 -1.22; O 3.74 3.63 -1.13; O -1.32 8.45 -1.11; Zr -2.73 12.47 -0.05; Hf 0.06 4.81 -0.05; Zr 2.37 7.33 0.00; Zr -2.69 7.49 0.03; Hf -0.10 14.69 0.03; Hf -0.06 9.68 0.03; O -1.74 5.74 0.51; O -1.80 10.77 0.59; O 0.80 1.31 0.65; O 0.82 11.41 0.67; O 3.45 5.74 0.68; Hf 0.24 12.40 17.49; Zr -2.40 9.93 17.50; Hf 0.17 7.34 17.50; Zr -2.49 4.82 17.53; Hf 0.29 2.43 17.54; Zr 2.91 4.84 17.58; O -2.94 11.89 17.68; O -0.43 10.53 17.76; O -3.09 6.73 17.78; O -0.59 5.49 17.81; O 4.86 5.62 17.87; O 2.02 6.61 17.88; Rh -2.35 12.14 19.74; Rh -0.99 5.22 19.90; Rh -0.29 10.58 19.91; Rh -3.08 6.75 19.92; Rh 0.44 0.84 19.94; Rh 1.42 6.39 19.99; Rh 1.74 9.04 19.99; Rh 3.78 7.57 20.02; Rh 0.11 13.32 20.03; Rh -0.68 7.93 20.03; Rh -2.73 9.39 20.04; Rh 0.94 3.62 20.05; Rh 3.34 4.72 20.17"}}, "run_times": ["r²SCAN+rVV10 relaxation of the film's bulk crystal in VASP (12 atoms): 974 s on 32 vCPUs (AMD EPYC).", "r²SCAN+rVV10, PBEsol, LDA, RPBE, TASK band edges of the film's bulk crystal in VASP (12 atoms): 110 s on 32 vCPUs (AMD EPYC).", "HSE06 band edges of the film's bulk crystal in VASP (12 atoms): 2,856 s on 32 vCPUs (AMD EPYC).", "r²SCAN+rVV10 Berry phases and PBEsol optical permittivity of the film's bulk crystal in VASP (12 atoms): 1,084 s on 32 vCPUs (AMD EPYC).", "r²SCAN+rVV10 relaxation of an electrode's bulk crystal in VASP (4 atoms): 387 s on 16 vCPUs (AMD EPYC).", "search for an interface's structure with the learned potential PET-MAD, 2 runs (137 atoms): 809 to 943 s each on 32 vCPUs (AMD EPYC).", "first relaxation of a capacitor with the learned potential PET-MAD, 8 runs (173 to 209 atoms): 19 to 35 s each on 8 vCPUs (AMD EPYC).", "r²SCAN+rVV10 relaxation of a capacitor in VASP, with steps from PET-MAD, 8 runs (173 to 209 atoms): 4,224 to 8,552 s each on 32 vCPUs (AMD EPYC).", "r²SCAN+rVV10 single point of a capacitor in VASP, with Bader charges by critic2 (209 atoms): 2,667 s on 32 vCPUs (Intel Xeon).", "PBEsol, LDA, RPBE single points of a capacitor in VASP (209 atoms): 3,627 s on 32 vCPUs (Intel Xeon).", "PBEsol single point of a capacitor in VASP (209 atoms): 2,852 s on 32 vCPUs (Intel Xeon).", "r²SCAN+rVV10 single point of a capacitor with spin in VASP (209 atoms): 9,725 s on 32 vCPUs (AMD EPYC).", "TASK single point of a capacitor in VASP (209 atoms): 4,916 s on 32 vCPUs (AMD EPYC).", "r²SCAN+rVV10 band edges and Berry phase of a crystal that repeats the film's middle in VASP (12 atoms): 62 s on 32 vCPUs (Intel Xeon)."]}